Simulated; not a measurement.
{"formula": "ZrFe4Pd", "space_group": "F-43m", "property": "magnetic ground state among collinear orders", "method": {"name": "r²SCAN", "program": "dft", "known_error": "On metals of V to Ni other than oxides and halides in our tests, it told rightly whether a magnet has a net moment or is an antiferromagnet in 82 of 96, made strong magnets' net moments 14% too large on average, and gave moments to 13 of 22 that have no magnetic order. Its competing phases and elements may have used any of our builds. Put on one zero, their energies agreed within 0.13 meV per atom in nine of ten, but about one magnetic run in fifty ended in another state."}, "notes": ["The moments are spins alone, and a site's is that within a sphere whose radius is about 0.4 of its atom's shortest bond.", "Moments that are too large can reverse the polarisation's sign, as they do in iron.", "r²SCAN puts the magnetic metals Cr, Fe and Co too low in energy beside many of their compounds, so one that has been made can seem unstable, most of all where that element is among its competing phases.", "In our tests r²SCAN made most magnetic metals' net moments too large, a few by over half. A weak moment can be several times too large, and even a large one may not be real."], "caution": "Some of these results are doubtful; see the notes after them.", "structure": {"cell": {"a": 6.932}, "sites": [["Zr", "4a", 0, 0, 0], ["Fe", "16e", 0.625, 0.625, 0.625], ["Pd", "4c", 0.25, 0.25, 0.25]], "relaxed_in": "r²SCAN", "starting_structure": "a calculated one from the Alexandria database"}, "values": {"magnetic_order": "ferrimagnetic", "kind_of_order_is_decided_in_this_method": true, "net_moment_μB_per_formula_unit": 9.61, "magnetisation_T": 1.35, "site_moments_μB": {"Zr": -0.55, "Fe": 2.67, "Pd": 0.29}, "spin_polarisation_at_fermi_level_percent": -73, "list_of_orders": [{"order": "parallel spins on Fe with Zr opposed", "energy_meV_per_magnetic_atom": 0}, {"order": "spins opposed in 1/4 of the Fe–Fe pairs at 2.45 Å and half at 4.24 Å", "energy_meV_per_magnetic_atom": 108}, {"order": "spins opposed in 1/3 of the Fe–Fe pairs at 2.45 Å and 2/3 at 4.24 Å", "energy_meV_per_magnetic_atom": 149}, {"order": "spins opposed in 2/3 of the Fe–Fe pairs at 2.45 Å and 1/3 at 4.24 Å", "energy_meV_per_magnetic_atom": 362}]}, "ground_state": {"method": "r²SCAN", "program": "dft", "energy_above_hull_meV_per_atom": 102}, "notes_on_the_results": {"notes": ["By their coarse meshes of k-points, the list's energies can be several meV off.", "The polarisation is averaged over about 0.1 eV, and is negative since it favours the minority spin.", "This is the lowest state found from nine collinear starts. The list's distances and energies, per Fe, are from rougher runs with fewer k-points, on the structure relaxed from parallel spins. With the two compared states relaxed and with the full k-points, the best other state whose large spins aren't parallel lies 104 meV per Fe higher. The list leaves out further states, from +189 up."]}}